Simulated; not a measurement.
{"material": "amorphous SiO₂/largely crystalline HfO₂ with an oxide layer of Sm, at 3.6×10¹⁴ cations/cm²", "family": "thinner and thicker dipole layers between amorphous silica and largely crystalline hafnia", "design": {"dopant": "Sm", "codopant": null, "share": 50, "cations": 4}, "added_cations_1e14_per_cm2": {"Sm": 3.63}, "method": "Learned potentials made this structure. NEP89 quenched the two films, and PET-MAD relaxed them, and then, with every mass set to 25 u, melted the middle of the stack at 5000 K, held it at 3200 K for 4.5 ps, cooled it to 1400 K in 9 ps and then to 100 K, and relaxed it. r²SCAN in our DFT code at 500 eV (PAW, Γ point, dipole correction) then relaxed it for up to 12 steps, towards 0.12 eV/Å. Atoms tagged 0 stayed where the potentials put them, and those tagged 2 moved as one body. The undoped stacks' and crystalline oxides' values were calculated beforehand in our DFT code, with the same PAW files. A threshold shift is the vacuum step of a blank, which is the same stack with a layer of HfO₂, less this stack's. The learned potential is poor for open 4f shells, so it melted Y in place of Sm, and only the DFT relaxation tells the two apart. There Sm is trivalent, with its 4f electrons held in the core, so their levels are left out of the gap. The blank's layer has as many cations as this one. What HSE06 adds to the blank is taken from a blank with eight. No cell was tested for whether bonds still join the silica to the hafnia.", "check_against_measurements": "At this dose the method failed its check. With La, Al and Y, mean shifts from the blank were 0.165 V off, where predicting no shift gives 0.166, though the three came out in the measured order. From the stack with no layer, which wasn't the check's zero, they were 0.05 V off. The measured values were interpolated or scaled from other doses, and the other elements and quantities are unchecked at this one. No measured shift was compared for Sm.", "limits": "There is no silicon channel, gate metal or fixed charge, and the layer was put at the interface by hand. The potentials have no explicit long-range electrostatics. PET-MAD's energies favour large dipoles more than r²SCAN's do, so it probably exaggerates differences between layers. The slab's free faces can set its gap. The melt's height is fixed by an assumed volume for each oxide, which the added thickness mostly repeats.", "note": "This is one small glass. Its step scatters from glass to glass by 0.6 to 1.2 V, depending on the layer, so only the mean of many is a prediction. A state's shares are as our DFT code divides it among the atoms, and another division would give other shares.", "caution": "Some of these results are doubtful; see the notes after them.", "zero_of_the_shifts": "The blank only adds HfO₂ to HfO₂, which should shift nothing, yet its vacuum step lies 0.21 ± 0.05 V from that of the stack with no layer, for an unknown cause. So the zero of these shifts is unsure by about that much, and those from the blank were mostly more negative than the measured ones.", "threshold_shift_of_all_cells_V": {"mean": -0.344, "standard_error": 0.074, "cells": 128, "mean_from_the_stack_with_no_layer": -0.13}, "r2SCAN": {"vacuum_step_hafnia_less_silica_eV": -0.155, "slab_gap_eV": 4.189, "highest_filled_state_shares": {"Si": 0.0, "O": 0.96, "Hf": 0.04, "Sm": 0.0}, "lowest_empty_state_shares": {"Si": 0.23, "O": 0.71, "Hf": 0.01, "Sm": 0.05}, "threshold_shift_V": -1.183, "largest_force_left_eV_per_angstrom": 0.051, "dopants": {"Sm": {"effective_coordination_number": 4.38, "oxygen_bond_angstrom": 2.28, "share_of_its_oxygens_on_Si": 0.29, "share_of_its_oxygens_on_Hf": 0.71}}, "Si_O_Si_bridges": 45, "oxygens_on_one_Si": 6, "O_O_bonds": 0}, "structure_from_the_learned_potentials": {"cell_angstrom": [10.5, 10.5, 28.0], "elements": "Si O O O O Si Si O O O Si O Si O O Si Si O Si Si O O O O O O O Si O O Si O O O O O O O Si O Si Si O O Si O Si O O O O Si O O O O Si O O O Si O O Si O O Si O O Si Si Si O O O O Hf O O Hf Hf O O O O O Hf O O O O O Hf O O O Hf O O O O O O Hf O O Hf Hf Hf O O O O O Hf O O Hf Hf Hf O O Hf O O Hf O O O O Hf Hf O O Hf O Hf O Hf Hf O Hf Hf O O Sm O Sm O O Sm O Sm O", "tags": "1111101001001000110101010100110100111100100110101001001000011110010110111121112112111211121211222122111121221212211111122222212121221122221222221111111111", "positions_angstrom": [[7.923, 4.84, 11.41], [7.376, 9.238, 12.13], [3.9, 5.3, 12.092], [10.064, 9.712, 11.981], [8.266, 4.282, 12.962], [1.683, 9.349, 5.931], [9.199, 6.801, 9.64], [3.358, 4.165, 8.526], [4.925, 0.256, 5.688], [8.735, 8.132, 10.39], [9.61, 0.079, 6.115], [5.833, 0.377, 8.155], [2.778, 2.106, 11.537], [0.012, 7.313, 8.807], [5.95, 8.423, 5.359], [5.747, 9.278, 8.425], [8.132, 2.029, 10.039], [2.083, 3.455, 12.113], [7.364, 8.308, 6.203], [5.748, 1.357, 11.986], [2.105, 6.207, 7.774], [1.52, 5.888, 13.078], [8.967, 1.576, 5.937], [8.416, 0.779, 16.987], [4.511, 8.769, 7.48], [5.692, 9.011, 9.977], [7.072, 8.589, 7.786], [4.584, 9.181, 5.885], [9.502, 1.363, 10.639], [1.52, 1.074, 11.881], [1.116, 0.447, 8.236], [5.189, 10.35, 12.193], [8.209, 4.13, 6.627], [3.106, 8.949, 5.208], [7.067, 3.862, 15.183], [6.431, 5.509, 11.236], [6.754, 1.358, 10.701], [6.525, 2.162, 13.228], [8.014, 2.541, 6.859], [8.266, 6.064, 8.527], [8.852, 8.572, 11.972], [0.682, 6.831, 7.402], [0.907, 7.991, 6.324], [7.553, 9.964, 15.168], [5.885, 9.008, 11.584], [1.533, 2.036, 8.221], [8.732, 0.508, 15.398], [8.243, 2.182, 8.431], [1.741, 5.356, 10.4], [2.145, 10.183, 7.242], [6.48, 2.259, 6.451], [0.248, 0.362, 11.069], [10.131, 0.107, 7.672], [10.202, 5.732, 6.746], [4.305, 2.144, 12.202], [7.892, 6.78, 6.034], [8.597, 5.654, 6.978], [3.987, 2.076, 7.261], [8.492, 9.428, 5.795], [9.181, 5.706, 10.867], [2.264, 5.075, 11.956], [4.082, 6.267, 9.744], [7.951, 3.528, 10.527], [5.31, 1.259, 6.892], [0.48, 10.253, 5.237], [3.271, 2.016, 9.985], [3.064, 2.584, 8.459], [1.034, 10.359, 9.74], [5.128, 7.618, 11.956], [2.675, 5.5, 9.094], [4.91, 6.186, 11.175], [7.727, 3.06, 13.973], [3.527, 4.394, 15.401], [2.976, 1.559, 14.603], [1.897, 9.331, 20.979], [0.04, 0.294, 19.064], [7.096, 9.526, 17.306], [5.292, 0.259, 17.103], [8.895, 9.331, 20.977], [3.742, 9.403, 17.522], [2.027, 6.853, 18.708], [3.647, 9.005, 22.791], [5.433, 8.253, 17.062], [9.0, 7.423, 13.048], [0.08, 5.535, 19.096], [1.892, 1.359, 20.777], [0.131, 4.23, 17.484], [2.412, 7.937, 16.773], [1.607, 2.754, 16.982], [5.396, 4.08, 20.977], [7.052, 2.769, 18.852], [8.897, 4.083, 20.981], [5.502, 6.875, 18.666], [8.938, 8.563, 17.123], [3.646, 1.312, 22.732], [0.145, 6.564, 22.742], [3.648, 10.444, 21.261], [5.334, 2.925, 16.962], [7.146, 6.563, 22.737], [1.897, 4.083, 20.976], [0.371, 7.989, 18.531], [7.109, 0.198, 19.081], [5.406, 5.443, 17.244], [5.354, 1.582, 18.639], [0.149, 3.753, 22.79], [7.194, 8.019, 18.84], [5.396, 7.859, 22.367], [0.145, 10.446, 21.262], [7.117, 4.196, 17.388], [7.145, 3.754, 22.792], [0.308, 4.515, 15.324], [0.145, 9.007, 22.79], [8.894, 1.36, 20.78], [1.952, 5.387, 17.309], [3.716, 4.218, 17.481], [3.557, 2.666, 18.777], [3.639, 0.181, 19.138], [8.918, 1.704, 18.725], [8.95, 7.002, 18.592], [8.895, 7.86, 22.368], [8.897, 6.611, 20.783], [3.647, 6.563, 22.739], [5.395, 2.608, 22.367], [5.394, 1.358, 20.781], [0.146, 1.313, 22.734], [1.76, 1.437, 18.63], [7.144, 9.004, 22.792], [8.788, 5.749, 16.962], [5.394, 6.606, 20.784], [0.324, 7.485, 15.377], [8.896, 2.608, 22.366], [1.895, 7.86, 22.371], [0.173, 2.802, 18.995], [7.222, 5.478, 19.076], [0.146, 5.198, 21.268], [5.397, 9.33, 20.975], [3.647, 5.197, 21.266], [7.147, 1.312, 22.738], [0.446, 8.982, 16.703], [7.147, 5.195, 21.265], [1.895, 6.611, 20.786], [1.896, 2.608, 22.363], [7.147, 10.446, 21.264], [3.646, 3.754, 22.791], [1.95, 10.452, 17.149], [4.664, 2.695, 14.794], [8.826, 1.928, 14.438], [2.084, 6.102, 15.178], [10.325, 0.112, 15.381], [3.695, 5.461, 19.152], [9.329, 6.121, 14.726], [8.928, 3.206, 17.232], [1.078, 2.116, 14.986], [3.717, 8.007, 18.998]]}, "structure_after_r2SCAN": {"cell_angstrom": [10.5, 10.5, 28.0], "elements": "Si O O O O Si Si O O O Si O Si O O Si Si O Si Si O O O O O O O Si O O Si O O O O O O O Si O Si Si O O Si O Si O O O O Si O O O O Si O O O Si O O Si O O Si O O Si Si Si O O O O Hf O O Hf Hf O O O O O Hf O O O O O Hf O O O Hf O O O O O O Hf O O Hf Hf Hf O O O O O Hf O O Hf Hf Hf O O Hf O O Hf O O O O Hf Hf O O Hf O Hf O Hf Hf O Hf Hf O O Sm O Sm O O Sm O Sm O", "tags": "1111101001001000110101010100110100111100100110101001001000011110010110111121112112111211121211222122111121221212211111122222212121221122221222221111111111", "positions_angstrom": [[7.857, 4.945, 11.33], [7.319, 9.4, 12.011], [3.841, 5.352, 12.046], [10.015, 9.76, 11.918], [8.118, 4.449, 12.889], [1.683, 9.349, 5.931], [9.172, 6.861, 9.616], [3.358, 4.165, 8.526], [4.925, 0.256, 5.688], [8.667, 8.228, 10.272], [9.61, 0.079, 6.115], [5.833, 0.377, 8.155], [2.722, 2.146, 11.556], [0.012, 7.313, 8.807], [5.95, 8.423, 5.359], [5.747, 9.278, 8.425], [8.096, 2.097, 10.04], [2.021, 3.492, 12.155], [7.364, 8.308, 6.203], [5.687, 1.446, 11.984], [2.105, 6.207, 7.774], [1.407, 5.993, 12.91], [8.967, 1.576, 5.937], [8.25, 1.087, 16.89], [4.511, 8.769, 7.48], [5.612, 9.021, 9.966], [7.072, 8.589, 7.786], [4.584, 9.181, 5.885], [9.469, 1.432, 10.626], [1.449, 1.135, 11.852], [1.116, 0.447, 8.236], [5.118, 10.43, 12.171], [8.209, 4.13, 6.627], [3.106, 8.949, 5.208], [6.913, 4.138, 15.116], [6.37, 5.602, 11.12], [6.704, 1.459, 10.702], [6.427, 2.295, 13.209], [8.014, 2.541, 6.859], [8.266, 6.064, 8.527], [8.767, 8.685, 11.851], [0.682, 6.831, 7.402], [0.907, 7.991, 6.324], [7.272, 10.37, 15.044], [5.813, 9.087, 11.567], [1.533, 2.036, 8.221], [8.545, 0.799, 15.305], [8.243, 2.182, 8.431], [1.702, 5.294, 10.344], [2.145, 10.183, 7.242], [6.48, 2.259, 6.451], [0.206, 0.418, 11.039], [10.131, 0.107, 7.672], [10.202, 5.732, 6.746], [4.237, 2.198, 12.205], [7.892, 6.78, 6.034], [8.597, 5.654, 6.978], [3.987, 2.076, 7.261], [8.492, 9.428, 5.795], [9.145, 5.799, 10.852], [2.21, 5.104, 11.909], [4.029, 6.33, 9.722], [7.934, 3.617, 10.467], [5.31, 1.259, 6.892], [0.48, 10.253, 5.237], [3.237, 2.047, 10.0], [3.064, 2.584, 8.459], [1.016, 10.375, 9.737], [5.088, 7.68, 11.96], [2.675, 5.5, 9.094], [4.852, 6.258, 11.151], [7.551, 3.293, 13.932], [3.236, 4.335, 15.342], [2.759, 1.498, 14.497], [1.641, 9.704, 20.869], [-0.221, 0.639, 18.987], [6.876, 9.863, 17.186], [4.963, 0.733, 16.848], [8.639, 9.704, 20.868], [3.476, 9.766, 17.386], [1.793, 7.182, 18.593], [3.391, 9.377, 22.682], [5.195, 8.665, 16.959], [8.83, 7.522, 12.897], [-0.15, 5.889, 18.989], [1.636, 1.731, 20.668], [-0.083, 4.528, 17.412], [2.191, 8.253, 16.642], [1.238, 2.97, 16.875], [5.14, 4.452, 20.868], [6.858, 3.113, 18.834], [8.641, 4.455, 20.871], [5.242, 7.246, 18.555], [8.684, 8.877, 16.965], [3.389, 1.684, 22.622], [-0.111, 6.937, 22.633], [3.391, 10.816, 21.151], [5.209, 3.324, 17.007], [6.89, 6.935, 22.627], [1.641, 4.455, 20.866], [0.131, 8.323, 18.385], [6.795, 0.535, 18.924], [5.17, 5.847, 17.084], [5.129, 1.927, 18.558], [-0.108, 4.126, 22.681], [6.957, 8.374, 18.711], [5.14, 8.231, 22.258], [-0.111, 10.818, 21.152], [6.907, 4.547, 17.369], [6.888, 4.126, 22.683], [0.09, 4.807, 15.244], [-0.111, 9.379, 22.681], [8.638, 1.732, 20.671], [1.738, 5.669, 17.218], [3.541, 4.556, 17.364], [3.29, 3.005, 18.612], [3.428, 0.535, 19.009], [8.697, 2.061, 18.631], [8.722, 7.365, 18.505], [8.639, 8.232, 22.259], [8.641, 6.983, 20.674], [3.391, 6.935, 22.63], [5.139, 2.98, 22.257], [5.137, 1.73, 20.672], [-0.111, 1.685, 22.624], [1.498, 1.746, 18.524], [6.888, 9.377, 22.682], [8.522, 6.07, 16.944], [5.138, 6.978, 20.674], [0.086, 7.719, 15.254], [8.64, 2.98, 22.257], [1.639, 8.232, 22.262], [-0.063, 3.156, 18.944], [6.928, 5.845, 18.997], [-0.11, 5.57, 21.159], [5.141, 9.702, 20.866], [3.391, 5.569, 21.157], [6.89, 1.684, 22.629], [0.222, 9.247, 16.532], [6.89, 5.567, 21.156], [1.638, 6.983, 20.677], [1.64, 2.98, 22.254], [6.891, 10.818, 21.155], [3.39, 4.126, 22.682], [1.667, 10.737, 17.078], [4.552, 2.458, 14.965], [8.701, 2.223, 14.385], [1.917, 6.364, 15.038], [10.1, 0.322, 15.219], [3.472, 5.835, 19.037], [8.986, 6.294, 14.695], [8.69, 3.549, 17.158], [0.912, 2.454, 14.765], [3.455, 8.376, 18.871]]}, "notes_on_the_results": {"known_limit": "Where our DFT code holds a lanthanide's 4f shell in the core, it uses pslibrary's PAW files with an added f projector. That projector was set by agreement with VASP, so a repeat in VASP isn't wholly independent. "}, "run_times": ["melt and quench of 2 cells with the learned potential PET-MAD, 64 runs (154 atoms): 2,962 to 6,970 s each on 4 vCPUs (AMD EPYC).", "r²SCAN relaxation in our DFT code, 128 runs (154 atoms): 125 to 928 s each on 16 vCPUs (AMD EPYC, Intel Xeon).", "HSE06 single point in our DFT code, 4 runs (154 atoms): 391 to 704 s each on 16 vCPUs (AMD EPYC, Intel Xeon)."]}